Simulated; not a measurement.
{"conductor": "Ru (hcp)", "boundary": "(11-22)[1-100] symmetric tilt boundary", "disorientation_deg": 65, "guest": "Sn", "series": ["The resistance that guests add to the (11-22)[1-100] symmetric tilt boundary of Ru (hcp)", "The resistance that Sn adds to conductors' grain boundaries"], "method": "Landauer transmission at zero bias between two semi-infinite perfect crystals, from plane-wave PAW DFT in our DFT code, in r²SCAN, PBEsol and LAK (the meta-GGA of Lebeda, Aschebrock and Kümmel), all on one structure. The junction's potential comes from a slab of 86 atoms, with about 15 Å or more of each crystal, k-points that span 38 Å or more, a Gaussian smearing of 0.1 eV and no search for lower electronic states. Each crystal's potential comes from a bulk run of its own. The plane waves fade out smoothly around 450 eV in r²SCAN, 360 eV in PBEsol and 570 eV in LAK. The conductance per area, G, is averaged over the electrons' energies at 300 K, with the atoms at rest, and is summed over 676 inequivalent k-points in r²SCAN, which the program refined. With G₁ and G₂ the perfect crystals' ballistic conductances, the specific resistance is 1/G − (1/G₁ + 1/G₂)/2, a formula that takes the arriving electrons' directions to be randomised. 1 fΩ m² is 10⁻¹⁵ Ω m². Those sizes and methods are of the cell with 4.23 guests per nm². The clean boundary has the same cutoffs, in its own repeat.", "structure_found_by": "The clean boundary is flat, ordered and at 0 K. 2,347 trials on interatomic potentials, ranked by the learned potential PET-MAD, proposed its forms. r²SCAN relaxed the best in a periodic bicrystal, whose boundaries are about 13 Å apart, and this is the lowest that ended soundly, or the simplest that ties with it. It was then set between two perfect crystals at r²SCAN's lattice, which were held at the offset of that bicrystal's grains, and r²SCAN relaxed the 20 Å between them again, in a slab with about 7 Å or more of each. At 1.06 guests per nm², a learned potential proposed the guest's sites, r²SCAN relaxed 4 of them, and the lowest sound one was taken. Each denser cell starts from that site in a smaller repeat, with no new search, so it needn't be the lowest form at its coverage, and whether it would form wasn't calculated. Every cell was relaxed as a bicrystal with guests at one of its two boundaries, whose grains could part and slide, and then between perfect crystals as the clean one was. The guests are an ordered array, and not a random one. The dilute guest had no moment over 0.1 μB, so no cell has spin.", "tests": "On 15 ordered grain boundaries in 11 conductors, 25 Å of each crystal in the slab changed the resistance by at most 0.5%. Relaxing a region about 10 Å thicker around each of those boundaries changed its resistance by at most 2%. As a second code, SIESTA with TBtrans repeated 200 of our smaller ordered boundaries in PBEsol, on the same structures and by the same formula. Of those, 95 had a guest, and 183 were drawn at random. It gave no result on 2 more. Our DFT code's whole resistance differed from SIESTA's by a median 1.3%, and by at most 20%. In seven null tests, in which the guest was the host's own atom in a shaken supercell, the resistance came within 1.5% of the clean boundary's, and our margin for a real change is twice that. Without the refined run, what the guests add in the main method moved by a median 0.2% of the clean boundary's resistance, and by at most 3%, in 51 cells of 19 cases. A null test at copper's coherent twin was then 3.6% off, so without that run the margin is 7% at a boundary that reflects under a tenth.", "lab_check": "We found no usable measurement of what a known amount of an impurity adds to a boundary's resistance. On elemental metals' clean boundaries this method missed its lab check, as in earlier studies, since real polycrystals resisted up to several times as much.", "the_dilute_site": {"about": "In r²SCAN, PBEsol and RPBE, on r²SCAN's structures, scaled to each method's lattice, at a fixed length and at 0 K. A negative energy favours the boundary over the guest's lowest site in the bulk. In 20 tests, twice the area moved such an energy by about 0.04 eV on average (3 to 6% of the mean size), and by 0.2 eV at most. The lab check above isn't of these energies.", "sort": "in place of Ru", "distance_from_the_boundary's_plane_A": 0.0, "segregation_energy_eV": {"r²SCAN": -0.56, "PBEsol": -0.58, "RPBE": -0.53}}, "by_coverage": [{"guests_per_nm2": 1.06, "guests'_spacing_along_their_rows_and_between_those_A": [10.1, 9.3], "doubts": ["Some of these results are doubtful; see the notes after them."], "results": {"r²SCAN": {"specific_resistance_fOhm_m2": 0.5, "conductance_per_fOhm_m2": 0.9137, "perfect_crystal's_ballistic_conductance_per_fOhm_m2": 1.68, "percent_of_channels_reflected": 45.7, "program's_estimate_of_the_k_sum's_error_in_the_conductance_percent": 0.9}, "PBEsol": {"specific_resistance_fOhm_m2": 0.502, "conductance_per_fOhm_m2": 0.9092, "perfect_crystal's_ballistic_conductance_per_fOhm_m2": 1.67, "percent_of_channels_reflected": 45.6, "program's_estimate_of_the_k_sum's_error_in_the_conductance_percent": 0.9}, "LAK": {"specific_resistance_fOhm_m2": 0.502, "conductance_per_fOhm_m2": 0.9132, "perfect_crystal's_ballistic_conductance_per_fOhm_m2": 1.69, "percent_of_channels_reflected": 45.8, "program's_estimate_of_the_k_sum's_error_in_the_conductance_percent": 0.9}}, "clean_boundary's_specific_resistance_fOhm_m2": {"r²SCAN": 0.392, "PBEsol": 0.393, "LAK": 0.394}, "added_resistance_fOhm_m2": {"r²SCAN": 0.108, "PBEsol": 0.108, "LAK": 0.108}, "added_as_percent_of_the_clean": {"r²SCAN": 28, "PBEsol": 28, "LAK": 28}, "agreement": "All 3 methods with a value have it raise the resistance, by 28%.", "in_r²SCAN": {"guest's_neighbours_within_1.25_times_its_shortest_bonds_A": {"Ru": [2.69, 2.77, 2.77, 2.77, 2.77, 2.77, 2.77, 2.78, 2.78, 2.78, 2.83, 2.83]}, "widening_over_the_clean_boundary_A": 0.03, "grains'_slide_from_the_start_A": 0.0, "largest_change_in_a_distance_under_3.5_A_from_the_start_A": 0.01, "guest's_Bader_charge_e": 0.61}, "notes_on_the_results": {"doubts": ["In r²SCAN and PBEsol and LAK this cell or the clean one lacks the second, refined self-consistent run, so their difference is less sure."]}}, {"guests_per_nm2": 4.23, "guests'_spacing_along_their_rows_and_between_those_A": [4.7, 5.0], "doubts": ["Some of these results are doubtful; see the notes after them."], "results": {"r²SCAN": {"specific_resistance_fOhm_m2": 0.682, "conductance_per_fOhm_m2": 0.7825, "perfect_crystal's_ballistic_conductance_per_fOhm_m2": 1.68, "percent_of_channels_reflected": 53.4, "program's_estimate_of_the_k_sum's_error_in_the_conductance_percent": 0.8}, "PBEsol": {"specific_resistance_fOhm_m2": 0.685, "conductance_per_fOhm_m2": 0.7791, "perfect_crystal's_ballistic_conductance_per_fOhm_m2": 1.67, "percent_of_channels_reflected": 53.3, "program's_estimate_of_the_k_sum's_error_in_the_conductance_percent": 0.8}, "LAK": {"specific_resistance_fOhm_m2": 0.684, "conductance_per_fOhm_m2": 0.7827, "perfect_crystal's_ballistic_conductance_per_fOhm_m2": 1.68, "percent_of_channels_reflected": 53.5, "program's_estimate_of_the_k_sum's_error_in_the_conductance_percent": 0.8}}, "clean_boundary's_specific_resistance_fOhm_m2": {"r²SCAN": 0.392, "PBEsol": 0.393, "LAK": 0.394}, "added_resistance_fOhm_m2": {"r²SCAN": 0.29, "PBEsol": 0.291, "LAK": 0.29}, "added_as_percent_of_the_clean": {"r²SCAN": 74, "PBEsol": 74, "LAK": 74}, "agreement": "All 3 methods with a value have it raise the resistance, by 74%.", "in_r²SCAN": {"guest's_neighbours_within_1.25_times_its_shortest_bonds_A": {"Ru": [2.65, 2.69, 2.73, 2.73, 2.77, 2.77, 2.79, 2.79, 2.8, 2.8, 2.82, 2.82]}, "widening_over_the_clean_boundary_A": 0.13, "grains'_slide_from_the_start_A": 0.01, "largest_change_in_a_distance_under_3.5_A_from_the_start_A": 0.08, "guest's_Bader_charge_e": 0.64}, "notes_on_the_results": {"doubts": ["In r²SCAN and PBEsol and LAK this cell or the clean one lacks the second, refined self-consistent run, so their difference is less sure."]}}], "the_boundary": {"about": "In r²SCAN, for the clean boundary in the periodic bicrystal. A bond joins atoms within 3.24 Å. An atom is disturbed if its neighbours lie, as a root mean square, over a tenth of the shortest bond from their places in either grain.", "lattice_constants_A": [2.704, 2.704, 4.262], "energy_J_m2": 0.768, "excess_volume_A3_per_A2": 0.13, "repeat's_area_A2": 23.6, "the_boundary's_plane_is": "a mirror", "disturbed_atoms_per_nm2": 25.4, "net_bonds_missing_per_nm2": 8.5, "shortest_distances_A": {"bicrystal": {"Ru–Ru": 2.5}, "bulk": {"Ru–Ru": 2.64}}}, "structure_at_4.23_guests_per_nm2": {"guest's_place_among_the_atoms_between_counted_from_0": 17, "repeat_in_the_plane_A": [[4.6836, 0.0, 0.0], [0.0, 5.0477, 0.0]], "lower_crystal": {"fills_the_heights_below_A": 2.92, "vectors_A": [[4.6836, 0.0, 0.0], [0.0, 5.0477, 0.0], [-2.3418, 0.7243, 1.1417]], "atoms_A": [["Ru", 3.902, 3.426, 5.774], ["Ru", 5.463, 1.626, 6.916]]}, "atoms_between_A": [["Ru", 3.122, 4.504, 3.488], ["Ru", 3.902, 1.978, 3.488], ["Ru", 0.779, 0.182, 4.636], ["Ru", 1.561, 2.709, 4.635], ["Ru", 3.125, 0.91, 5.768], ["Ru", 3.901, 3.429, 5.775], ["Ru", 0.777, 1.624, 6.912], ["Ru", 1.561, 4.151, 6.912], ["Ru", 3.128, 2.36, 8.057], ["Ru", 3.899, 4.884, 8.062], ["Ru", 1.562, 0.571, 9.184], ["Ru", 0.784, 3.084, 9.203], ["Ru", 3.096, 3.818, 10.339], ["Ru", 3.929, 1.235, 10.349], ["Ru", 0.806, 4.527, 11.432], ["Ru", 1.57, 1.968, 11.448], ["Ru", 3.085, 0.14, 12.755], ["Sn", 3.954, 2.641, 12.755], ["Ru", 1.57, 1.968, 14.063], ["Ru", 0.806, 4.527, 14.079], ["Ru", 3.93, 1.235, 15.162], ["Ru", 3.097, 3.818, 15.172], ["Ru", 0.784, 3.084, 16.308], ["Ru", 1.562, 0.57, 16.327], ["Ru", 3.9, 4.884, 17.45], ["Ru", 3.128, 2.359, 17.454], ["Ru", 1.562, 4.15, 18.599], ["Ru", 0.777, 1.623, 18.599], ["Ru", 3.902, 3.429, 19.736], ["Ru", 3.125, 0.91, 19.743], ["Ru", 1.561, 2.709, 20.876], ["Ru", 0.78, 0.181, 20.875], ["Ru", 3.902, 1.978, 22.023], ["Ru", 3.123, 4.504, 22.023]], "upper_crystal": {"fills_the_heights_above_A": 22.591, "vectors_A": [[-4.6836, 0.0, 0.0], [0.0, -5.0477, 0.0], [2.3418, -0.7243, 1.1417]], "atoms_A": [["Ru", 5.464, 1.626, 18.595], ["Ru", 3.902, 3.426, 19.737]]}}, "run_times": ["r²SCAN relaxation between two leads, in our DFT code (58 atoms): 11 s on one H200.", "r²SCAN relaxation of a bicrystal and its third vector, in our DFT code (176 atoms): 17 s on one H100.", "r²SCAN relaxation of a bicrystal and its third vector, in our DFT code (176 atoms): 48 s on 32 vCPUs (AMD EPYC).", "r²SCAN relaxation between two leads, in our DFT code, 2 runs (58 to 232 atoms): 75 to 671 s each on 32 vCPUs (AMD EPYC 9755).", "r²SCAN transmission in our DFT code, 2 runs (86 to 344 atoms): 69 to 627 s each on one H100.", "PBEsol transmission in our DFT code, 3 runs (86 to 344 atoms): 49 to 556 s each on one H100.", "LAK transmission in our DFT code, 2 runs (86 to 344 atoms): 76 to 787 s each on one H100.", "r²SCAN transmission in our DFT code (86 atoms): 382 s on 32 vCPUs (Intel Xeon).", "LAK transmission in our DFT code (86 atoms): 782 s on 32 vCPUs (AMD EPYC 9755).", "r²SCAN relaxation of a bicrystal and its third vector, in our DFT code, 2 runs (44 atoms): 20 to 91 s each on 16 vCPUs (AMD EPYC, AMD EPYC 9755)."]}